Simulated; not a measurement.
{"formula": "NiPdCu3", "space_group": "P-1", "property": "plasma frequency and Fermi velocity", "method": {"name": "r²SCAN", "program": "The DFT code and BoltzTraP2 26.3.1", "known_error": "In our tests on 28 metals, its plasma frequencies missed the measured ones by 13% in the median and were mostly too high, most of all in the magnets Fe and FeSn, at 1.7 and 2.6 times the measured."}, "notes": ["BoltzTraP2 interpolated the bands from 9860 irreducible k-points. The sums over the Fermi surface are at 300 K, without spin–orbit coupling. The plasma frequency is Drude's, unscreened. All electrons are taken to have one mean free path λ, which isn't calculated. Correlations that make electrons heavier are left out.", "These are the figures of the magnetic order that is given, and can change much with that order."], "caution": "The crystal's structure or ground state is in some doubt; see the notes after the results.", "values": {"plasma_frequency_eV": 4.13, "rms_fermi_velocity_1e5_m_per_s": 4.09, "resistivity_times_mean_free_path_1e-16_ohm_m2": 13.4, "lowest_plasma_frequency_eV": 3.33, "highest_plasma_frequency_eV": 4.83, "resistivity_times_mean_free_path_along_best_axis_1e-16_ohm_m2": 10.5, "resistivity_times_mean_free_path_along_worst_axis_1e-16_ohm_m2": 18.0}, "structure": {"cell": {"a": 4.431, "b": 5.148, "c": 5.731, "alpha": 103.06, "beta": 97.8, "gamma": 105.81}, "sites": [["Ni", "2i", 0.1026, 0.452, 0.1863], ["Pd", "2i", 0.2831, 0.8423, 0.6008], ["Cu", "2i", 0.1048, 0.9473, 0.1888], ["Cu", "2i", 0.309, 0.3548, 0.6066], ["Cu", "2i", 0.5001, 0.7436, 0.9993]], "relaxed_in": "r²SCAN", "starting_structure": "a calculated one from the Alexandria database"}, "ground_state": {"method": "r²SCAN", "program": "dft", "energy_above_hull_meV_per_atom": 66, "magnetic_order": "antiferromagnetic", "kind_of_order_is_decided_in_this_method": false}, "notes_on_the_results": {"notes": ["The plasma frequency is 4.83 eV at 16° from [1−10], 4.09 at 9° from [110] and 3.33 at 9° from the normal to the ab plane, with a root mean square of 4.13. On their own k-mesh, these sums have 0.47 states per eV and atom at the Fermi level.", "The resistivity times λ is 10.5 × 10⁻¹⁶ Ω m² at 20° from a, 13.6 at 12° from [110] and 18.0 at 6° from the normal to the ab plane, with a harmonic mean of 13.4.", "The remaining notes are on the crystal's structure and ground state.", "The magnetic order is undecided, since the lowest states are too close to rank with confidence. Only some starts reach its moments, and DFT often gives such a metal moments that the real one lacks, so this one's may not be real."]}, "run_times": {"this_property": ["r²SCAN single point with band energies, 80 runs (20 atoms, 480 k-points, spin-polarised): from 79 s (bands at 161 k-points) to 8.1 min (bands at 219 k-points) on 16 vCPUs, summing to 4.4 h.", "BoltzTraP2, band interpolation and Boltzmann transport, 3 runs (20 atoms): from 8 s (22 bands, 164 irreducible k-points) to 19 s (24 bands, 1,234 irreducible k-points) on 4 vCPUs (Intel Xeon), summing to 40 s.", "BoltzTraP2, band interpolation and Boltzmann transport, 2 runs (20 atoms, 24 bands): 44 s (3,623 irreducible k-points) and 4.2 min (9,860 irreducible k-points) on 32 vCPUs (Intel Xeon).", "Together these used 73 vCPU-hours."]}}